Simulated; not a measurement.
{"formula": "MgIn2SnO6", "space_group": "R3", "property": "dielectric response", "method": {"name": "r²SCAN perturbation theory, at 0 K", "program": "dft", "known_error": "In our tests against measurements, in r²SCAN, electronic permittivities of main-group and closed-shell compounds were typically 4% too high (65 crystals), and static ones under 20 were 4% off (85, mostly measured at room temperature)."}, "notes": ["The indices and the reflectance, at normal incidence, hold well below the gap and above the vibrations, and the polarisability is by Clausius and Mossotti's relation. A single permittivity is a mean over directions, and the single index and the reflectance follow from the mean electronic permittivity. The principal indices are listed lowest first, and the birefringence is their spread.", "Tensors have x along a and y in the plane of a and b, and a Born tensor is that of the atom at its site's listed position, with a row for each direction of the field. An element's sites are numbered in the structure's order.", "The listed frequencies are harmonic, at Γ and transverse, with each degenerate set given once. Stability away from Γ wasn't calculated.", "The static permittivity is for a cell that keeps its shape, so it leaves out any part from a piezoelectric strain.", "The values leave out spin–orbit coupling.", "The remaining notes are on the crystal's structure and ground state.", "The gap in r²SCAN is typically 20 to 30% too narrow, by our tests."], "structure": {"cell": {"a": 5.382, "c": 14.298}, "sites": [["Mg", "3a", 0, 0, 0], ["In", "3a", 0, 0, 0.2148], ["In", "3a", 0, 0, 0.7151], ["Sn", "3a", 0, 0, 0.5041], ["O", "9b", 0.0169, 0.7134, 0.6021], ["O", "9b", 0.0214, 0.3772, 0.7702]], "relaxed_in": "r²SCAN", "starting_structure": "a calculated one from the Alexandria database"}, "values": {"static_permittivity": 11.2, "electronic_permittivity": 4.02, "ionic_permittivity": 7.17, "refractive_index": 2.0, "principal_refractive_indices": [1.971, 2.02, 2.02], "birefringence": 0.05, "reflectance_below_the_gap": 0.112, "electronic_polarisability_Å3_per_formula_unit": 14.3, "static_permittivity_tensor": [[10.3, 0, 0], [0, 10.3, 0], [0, 0, 12.9]], "electronic_permittivity_tensor": [[4.08, 0, 0], [0, 4.08, 0], [0, 0, 3.88]], "born_charges_e": [{"site": "Mg", "mean": 2.22, "tensor": [[2.21, 0.03, 0], [-0.03, 2.21, 0], [0, 0, 2.23]]}, {"site": "In1", "mean": 3.27, "tensor": [[3.46, -0.25, 0], [0.25, 3.46, 0], [0, 0, 2.91]]}, {"site": "In2", "mean": 3.39, "tensor": [[3.27, 0.03, 0], [-0.03, 3.27, 0], [0, 0, 3.62]]}, {"site": "Sn", "mean": 3.88, "tensor": [[3.97, 0.36, 0], [-0.36, 3.97, 0], [0, 0, 3.71]]}, {"site": "O1", "mean": -2.1, "tensor": [[-1.85, 0.08, -0.22], [0.16, -2.32, -0.12], [-0.29, -0.19, -2.12]]}, {"site": "O2", "mean": -2.16, "tensor": [[-2.32, -0.04, 0.34], [-0.01, -2.11, -0.27], [0.44, -0.36, -2.04]]}], "infrared_active_frequencies_cm-1": [139, 176, 199, 217, 275, 291, 305, 321, 326, 396, 406, 458, 471, 508, 523, 581, 609, 636], "permittivity_that_each_adds": [0.02, 0.01, 0.59, 0.24, 0.07, 1.88, 0.58, 0.03, 0.97, 0.0, 0.74, 1.4, 0.38, 0.1, 0.11, 0.0, 0.05, 0.01], "other_optical_frequencies_cm-1": [], "highest_polar_longitudinal_frequency_cm-1": 659}, "ground_state": {"method": "r²SCAN", "program": "dft", "energy_above_hull_meV_per_atom": 19, "magnetic_order": "none"}, "notes_on_the_results": {"notes": ["Of the 7.17 that the ions add to the mean permittivity, 1.88 comes from the vibration at 291 cm⁻¹ (kinetic energy 63% O and 28% Mg), 1.40 from that at 458 cm⁻¹ (87% O) and 0.97 from that at 326 cm⁻¹ (50% O and 45% Mg). The lowest vibration that adds 0.1 or more is at 199 cm⁻¹ (58% In, 18% Sn and 14% O), and adds 0.59. The polar vibrations' mean frequency, weighted by what each adds and taken over inverse squares, is 314 cm⁻¹.", "The lowest optical vibration's kinetic energy is 74% In and 21% Sn, and the highest one's 99% O."]}, "run_times": {"this_property": ["r²SCAN DFPT Γ-point phonons, permittivity and Born charges with their ground state (10 atoms, 5×5×5 k-mesh, further k-points of its own for the field's response): 22 s on 16 vCPUs (AMD EPYC)."]}}